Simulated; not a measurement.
{"formula": "SrAl2Sb2O7", "space_group": "R32", "property": "lattice thermal conductivity", "of": {"temperature_K": 300}, "method": {"name": "the phonons' Boltzmann equation with three-phonon, four-phonon and isotope scattering, and wave-like tunnelling between branches, on forces from r²SCAN", "program": "The DFT code, phono3py 4.13 and FourPhonon 1.3, with our own scripts for the force constants", "known_error": "In our test of r²SCAN near 300 K on 44 crystals that are bonded in three dimensions, it lay typically 13% above single crystals' measured values and 50% above polycrystals', and one in ten was off by a factor of 2."}, "notes": ["The crystal is taken as perfectly ordered, and any mixing of its elements on one kind of site, as in a solid solution, would usually lower the conductivity, and greatly if their masses differ widely.", "The conductivity is a mean over directions, for the perfect lattice as it is at 0 K, whether or not that survives to this temperature.", "The force constants were fitted to the forces in 118 randomly displaced supercells, with Born charges found by perturbation theory with r²SCAN.", "The strongest bonds set the cubic forces' share, which says little of a loosely held atom.", "The carriers' medians are weighted by the heat that each mode carries, and that of the free path needn't be the product of the other two. These medians follow whichever modes still carry the heat, so more scattering can raise them.", "Branches are counted from the lowest at each wavevector.", "The phonons' mesh has 729 wavevectors, and a listed mode's share of the heat is that of all its equivalent wavevectors together. The modes nearest Γ also stand for the longer waves that the mesh misses, so their shares, and those of the lowest frequencies, depend on the mesh.", "Tunnelling between branches is in the conductivity, and is left out of the shares of the heat and of the medians.", "An element's sites are numbered in the order in which the structure lists them.", "Wavevectors q are in the reciprocal axes of the conventional cell.", "The values leave out spin–orbit coupling.", "The remaining notes are on the crystal's structure and ground state.", "The gap in r²SCAN is typically 20 to 30% too narrow, by our tests."], "structure": {"cell": {"a": 5.36, "c": 23.355}, "sites": [["Sr", "3a", 0, 0, 0], ["Al", "6c", 0, 0, 0.4263], ["Sb", "6c", 0, 0, 0.2214], ["O", "3b", 0, 0, 0.5], ["O", "18f", -0.0002, 0.613, 0.0672]], "relaxed_in": "r²SCAN", "starting_structure": "a calculated one, made by putting other elements into a structure from the Materials Project or the Crystallography Open Database and relaxing it with the learned potential PET-OMat"}, "values": {"conductivity_W_per_m_K": 4.0, "conductivity_by_axis_W_per_m_K": {"a": 4.4, "b": 4.4, "c": 3.0}, "isotopically_pure_conductivity_W_per_m_K": 4.0, "conductivity_in_100_nm_grains_W_per_m_K": 2.8, "conductivity_by_axis_within_one_100_nm_grain_W_per_m_K": {"a": 3.0, "b": 3.0, "c": 2.2}, "frequency_below_which_heat_is_carried_in_100_nm_grains_cm-1": {"50%": 62, "90%": 174}, "percent_of_heat_by_the_lowest_three_branches_in_100_nm_grains": 63, "lattice_thermal_diffusivity_mm2_per_s": 2.1, "isochoric_heat_capacity_MJ_per_m3_K": 1.89, "heat_carriers": {"median_free_path_nm": 29, "median_speed_km_per_s": 2.5, "median_lifetime_ps": 11, "percent_of_heat_capacity_that_carries_half_the_heat": 1.2}, "frequency_below_which_heat_is_carried_cm-1": {"50%": 47, "90%": 120}, "percent_of_heat_by_frequency_cm-1": {"0 to 25": 15, "25 to 50": 37, "50 to 75": 24, "75 to 100": 12, "100 to 125": 3, "125 to 150": 2, "150 to 175": 1, "175 to 200": 1, "200 to 225": 0, "225 to 250": 1, "over 250": 5}, "percent_of_heat_by_branch": {"1": 20, "2": 31, "3": 21, "4": 6, "5": 9, "6": 2, "7 to 36": 11}, "modes_that_carry_the_most_heat": [{"branch": 3, "at": "q = (1/9, 0, 0)", "equivalent_wavevectors": 6, "frequency_cm-1": 42, "speed_km_per_s": 5.0, "lifetime_ps": 24, "percent_of_heat": 5.9}, {"branch": 2, "at": "q = (1/9, 0, 0)", "equivalent_wavevectors": 6, "frequency_cm-1": 23, "speed_km_per_s": 2.8, "lifetime_ps": 74, "percent_of_heat": 5.6}, {"branch": 3, "at": "q = (0, 1/9, 1/3)", "equivalent_wavevectors": 6, "frequency_cm-1": 44, "speed_km_per_s": 4.7, "lifetime_ps": 20, "percent_of_heat": 3.5}, {"branch": 3, "at": "q = (1/9, 0, 1/3)", "equivalent_wavevectors": 6, "frequency_cm-1": 44, "speed_km_per_s": 4.6, "lifetime_ps": 16, "percent_of_heat": 2.6}, {"branch": 1, "at": "q = (1/9, 0, 1/3)", "equivalent_wavevectors": 6, "frequency_cm-1": 24, "speed_km_per_s": 2.6, "lifetime_ps": 42, "percent_of_heat": 2.2}, {"branch": 2, "at": "q = (1/9, 0, 1/3)", "equivalent_wavevectors": 6, "frequency_cm-1": 25, "speed_km_per_s": 3.1, "lifetime_ps": 28, "percent_of_heat": 2.2}, {"branch": 2, "at": "q = (0, 1/9, 1/3)", "equivalent_wavevectors": 6, "frequency_cm-1": 26, "speed_km_per_s": 3.2, "lifetime_ps": 24, "percent_of_heat": 1.9}, {"branch": 2, "at": "q = (1/9, 1/9, 1/3)", "equivalent_wavevectors": 12, "frequency_cm-1": 38, "speed_km_per_s": 2.6, "lifetime_ps": 22, "percent_of_heat": 1.8}], "heat_capacity_weighted_anharmonic_linewidth_percent_of_frequency": 1.7, "cubic_forces_at_classical_thermal_displacements_percent_of_harmonic": 16, "four_phonon_percent_of_heat_carrying_phonons_scattering": 10, "tunnelling_percent_of_conductivity": 4}, "ground_state": {"method": "r²SCAN", "program": "dft", "energy_above_hull_meV_per_atom": 25, "magnetic_order": "none"}, "notes_on_the_results": {"notes": ["The conductivity would be 11% higher without four-phonon scattering, and unchanged in the relaxation-time approximation.", "Our own correction for the longest sound waves, which phono3py's mesh samples poorly, gives 13% of the conductivity.", "The grains' walls are taken to scatter every phonon. The conductivity in grains includes 0.17 W/(m K) of tunnelling, which was calculated again with the walls' scattering added to the modes' widths. The values by axis within one grain include tunnelling.", "Tunnelling isn't calculated again for the mean values without four-phonon scattering and with one isotope of each element, but is held at 0.17 W/(m K).", "By the fitted force constants, the lowest optical mode at Γ is 53 cm⁻¹, moving the atoms mostly perpendicular to c, with 60% of its kinetic energy on Sb and 30% on O (29% on O2); and the lowest mode of the waves that double the cell, at q = (0, 0, 3/2), is 33 cm⁻¹, moving the atoms mostly perpendicular to c, with 58% of its kinetic energy on Sb, 23% on O (23% on O2) and 11% on Sr. Under 40 cm⁻¹ the fit can be off by tens of cm⁻¹, and can hide a weak instability. A mode can be low because its atoms are heavy, so these shares needn't show which atom is held most loosely.", "A separate calculation of its harmonic spectrum, by frozen waves, found no imaginary mode at its own wavevectors."]}, "run_times": {"this_property": ["Drawing of randomly displaced supercells: 2 s on 4 vCPUs (AMD EPYC).", "r²SCAN single point, 62 runs: from 12 s (36 atoms, 6 k-points) to 28 s (60 atoms, 4 k-points) on 4 vCPUs (AMD EPYC), summing to 21 min.", "r²SCAN single point, 60 runs: from 5 s (60 atoms, 6 k-points) to 16 s (60 atoms, 2×2×2 k-mesh) on 16 vCPUs, summing to 10 min.", "r²SCAN DFPT permittivity and Born charges with their ground state (12 atoms, 49 k-points, further k-points of its own for the field's response): 13 s on 4 vCPUs (Intel Xeon 6975P-C).", "phono3py and FourPhonon, phonon Boltzmann transport with three-phonon scattering and randomly sampled four-phonon processes, after a fit of force constants to given forces (12 atoms, 729 three-phonon q-points): 4.2 min on 16 vCPUs (AMD EPYC).", "Together these used 5.2 vCPU-hours."]}}